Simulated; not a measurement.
{"formula": "Mo3Rh3Pd2", "space_group": "Immm", "property": "plasma frequency and Fermi velocity", "method": {"name": "r²SCAN", "program": "The DFT code and BoltzTraP2 26.3.1", "known_error": "In our tests on 28 metals, its plasma frequencies missed the measured ones by 13% in the median and were mostly too high, most of all in the magnets Fe and FeSn, at 1.7 and 2.6 times the measured."}, "notes": ["BoltzTraP2 interpolated the bands from 1972 irreducible k-points. The sums over the Fermi surface are at 300 K, without spin–orbit coupling. The plasma frequency is Drude's, unscreened. All electrons are taken to have one mean free path λ, which isn't calculated. Correlations that make electrons heavier are left out."], "structure": {"cell": {"a": 3.844, "b": 3.863, "c": 15.691}, "sites": [["Mo", "2a", 0, 0, 0], ["Mo", "4j", 0.5, 0, 0.1231], ["Rh", "2c", 0.5, 0.5, 0], ["Rh", "4j", 0.5, 0, 0.3803], ["Pd", "4i", 0, 0, 0.251]], "relaxed_in": "r²SCAN", "starting_structure": "a calculated one from the Alexandria database"}, "values": {"plasma_frequency_eV": 5.15, "rms_fermi_velocity_1e5_m_per_s": 4.19, "resistivity_times_mean_free_path_1e-16_ohm_m2": 8.55, "lowest_plasma_frequency_eV": 3.85, "highest_plasma_frequency_eV": 5.69, "resistivity_times_mean_free_path_along_best_axis_1e-16_ohm_m2": 6.9, "resistivity_times_mean_free_path_along_worst_axis_1e-16_ohm_m2": 16.3}, "ground_state": {"method": "r²SCAN", "program": "dft", "energy_above_hull_meV_per_atom": 62, "magnetic_order": "none"}, "notes_on_the_results": {"notes": ["The plasma frequency is 5.69 eV along b, 5.68 along a and 3.85 along c, with a root mean square of 5.15. On their own k-mesh, these sums have 0.84 states per eV and atom at the Fermi level.", "The resistivity times λ is 6.90 × 10⁻¹⁶ Ω m² along b, 6.91 along a and 16.3 along c, with a harmonic mean of 8.55."]}, "run_times": {"this_property": ["r²SCAN single point with band energies (8 atoms, 392 k-points, bands at 110 k-points): 18 s on 4 vCPUs (AMD EPYC).", "r²SCAN single point with band energies, 7 runs (8 atoms, 392 k-points): from 10 s (bands at 278 k-points) to 20 s (bands at 986 k-points) on 16 vCPUs (AMD EPYC), summing to 97 s.", "BoltzTraP2, band interpolation and Boltzmann transport, 4 runs (8 atoms, 10 bands): from 5 s (110 irreducible k-points) to 22 s (1,972 irreducible k-points) on 4 vCPUs (Intel Xeon), summing to 44 s.", "Together these used 30 vCPU-minutes."]}}